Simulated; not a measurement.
{"formula": "Co2PtSe6", "space_group": "C2/m", "property": "optical response and colour of a metal", "method": {"name": "r²SCAN+rVV10", "program": "dft", "known_error": "In our tests on 21 metals, its reflectance near 633 nm missed the measured one by 4 percentage points in the median, but by 19 to 28 in copper, TiN and AuAl₂, and in an earlier test by 38 in VN."}, "notes": ["The spectrum is that of independent particles, without local fields or spin–orbit coupling. The free electrons' damping isn't calculated, but taken as 0.1 eV. The transitions between bands are smeared by 0.1 eV, and their lifetimes, which would smooth peaks and dips, are left out.", "A reflectance is a flat surface's at normal incidence, and the colour is that of its mirror reflection in daylight. They and ε are means over polarisations. The film is free-standing and has that mean ε, and the sunlight is AM1.5G. The sphere is far smaller than the wavelength, and a value for a range is a mean over photon energy. The dip is the lowest clear local minimum from 390 to 750 nm, and its place is only rough.", "Local fields would change ε most for light polarised perpendicular to its layers.", "The lowest plasmon is taken as the first energy at which ε₁ rises through zero with an ε₂ under 2, or under 5 if that zero is sharp. The strongest peak of energy loss can lie far higher. Over 8 eV ε₁ often grazes zero, so the plasmon can be many eV wide, and another zero could have counted. Its energy hasn't been tested against measurement."], "caution": "The crystal's structure or ground state is in some doubt; see the notes after the results.", "structure": {"cell": {"a": 14.952, "b": 3.528, "c": 6.882, "beta": 101.61}, "sites": [["Co", "4i", 0.3281, 0, 0.6521], ["Pt", "2a", 0, 0, 0], ["Se", "4i", 0.17, 0, 0.1124], ["Se", "4i", 0.1684, 0, 0.5742], ["Se", "4i", 0.4905, 0, 0.7435]], "relaxed_in": "r²SCAN+rVV10", "starting_structure": "a calculated one from the Alexandria database"}, "values": {"unscreened_plasma_energy_of_free_electrons_eV": 2.57, "least_unscreened_plasma_energy_over_polarisations_eV": 1.39, "polarisation_of_plasmon_and_onset": "in the direction in which the crystal conducts best", "lowest_plasmon_eV": 21.06, "interband_onset_eV": null, "reflectance_percent": {"450 nm": 44, "550 nm": 45, "633 nm": 43, "650 nm": 43}, "permittivity_at_633_nm": {"ε1": 9.2, "ε2": 16}, "dip_in_reflectance": {"wavelength_nm": 720, "reflectance_percent": 41}, "interband_ε2": {"0.5 eV": 30, "0.75 eV": 18, "1 eV": 17, "1.25 eV": 15, "1.5 eV": 14, "2 eV": 16, "3 eV": 11, "5 eV": 5.1}, "colour_CIELAB": {"L*": 73, "a*": -2, "b*": 1, "C*": 2}, "sunlight_absorbed_by_an_opaque_piece_percent": 54, "daylight_through_a_10_nm_film_percent": 27, "width_of_hyperbolic_range_eV": 0.0, "absorption_of_a_small_sphere_in_water_um2_per_um3": {"400 to 700 nm": 15, "700 to 1350 nm": 6.8}, "mean_interband_ε2_from_800_to_2500_nm": 18}, "ground_state": {"method": "r²SCAN+rVV10", "program": "dft", "energy_above_hull_meV_per_atom": 78, "magnetic_order": "none"}, "notes_on_the_results": {"notes": ["The free electrons' plasma energy is 2.57 eV (3.5 along b, 2.3 at 48° from a and 1.4 at 36° from c). The plasmon is given for light polarised in the direction in which the crystal conducts best. That polarisation's ε₁ first rises through zero at 0.98 eV, but with an ε₂ of 13 that is too damped to count as a plasmon. The lowest zero that is sharp, or has little loss, is the plasmon at 21.06 eV.", "Up to 8 eV, the mean ε₂ of the transitions between bands has a local peak of 17 at 2.2 eV. For light polarised in the direction in which the crystal conducts best, the ε₂ of the transitions between bands is already over 1 at 0.3 eV, the lowest energy that is looked at, so no onset is given. A clear window, in which it stays under 1 just above the plasmon, is looked for only where the plasmon lies under 5 eV.", "At 633 nm, by axis, ε is 2.7 + 8.1i at 38° from c, 11 + 15i along b and 14 + 24i at 49° from a. Depending on the polarisation, the reflectance runs from 33 to 52%, a contrast of 18 points by the unrounded values.", "Between 0.5 and 5 eV, a small sphere of it in water absorbs with its most prominent peak at 4.79 eV, where its cross-section for each volume is 78 μm² per μm³ and ε is −1.9 + 4.5i for the polarisation that absorbs most. The sphere's plasmon needs ε₁ near −3.5 and a small ε₂.", "From 2.47 eV to 5.34 eV, ε₁ is negative for one polarisation and positive for another, and that is the widest of several such stretches. But to count as hyperbolic it has to be larger in size than ε₂ in both, and no such range is 0.05 eV wide. Within that stretch it comes nearest at 4.79 eV, where ε is −2.0 + 4.5i at 48° from a and 2.7 + 6.4i at 36° from c.", "The remaining notes are on the crystal's structure and ground state.", "Started from a learned potential's guess instead, DFT relaxes the crystal into another form, with space group C2/m and 18.60 Å³ per atom, which is 38 meV per atom lower, and which the energy above the hull doesn't count."]}, "run_times": {"this_property": ["r²SCAN+rVV10 single point with independent-particle optics (9 atoms, 384 k-points, 142 bands, k·p interpolation between the k-points): 44 s on 16 vCPUs (AMD EPYC)."]}}